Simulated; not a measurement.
{"material": "amorphous Ag₁₃Te₈₇", "family": "selector and phase-change alloys", "design": {"base": "Te", "second": "Ag", "second_percent": 13, "third": null, "third_percent": 0, "fourth": null, "fourth_percent": 0}, "nominal_atomic_percent": {"Ag": 13.0, "Te": 87.0}, "method": "One cell of this glass, which learned potentials quenched from the melt and DFT then relaxed. One cell's values scatter about the glass's. The melts were cooled under a load, which was chosen to bring six trial glasses near their measured densities. So fast a quench leaves more disorder than a real glass has, and the composition may really crystallise or unmix. VASP then calculated the cells in r²SCAN+rVV10 at one k-point, without spin. A cell counts as relaxed if no force is over 0.15 eV/Å. A learned potential proposes how the ions follow a strain or a field, and directions in which it slides are pinned. That can leave one cell's modulus a fifth too high. The moduli are Voigt's averages, an upper bound. Neighbours are counted within 0.4 Å of the sum of their covalent radii but not across four-membered rings, and their means are over the atoms. The mean bond length averages each kind of bond's median. The formation energy is from the elements' crystals and molecules, whose runs had their own cutoff and k-meshes, with no correction. The electrons' responses are plain r²SCAN's. The spectrum is of independent electrons on a finer mesh, with the empty bands raised by HSE06's shift. Tauc's line is fitted where α is 100,000 to 400,000 per cm. The index is at 1550 nm, from that spectrum alone. The index leaves out the defects' absorption, below the Tauc gap or under 0.25 eV in r²SCAN. A nearly gapless cell's index can be a fifth from the others'.", "check_against_measurements": {"summary": "Against measurements on chalcogenide films and glasses, this method's mean error, and its root-mean-square error in a change, were: density 3% low and 4% (32 cases, and 1 with no value); Young's modulus 14% low and 20% (32 cases); index 7% high and 11% (18 cases); dielectric constant κ 4% high and 24% (8 cases, and 2 with no value); Tauc gap 22% low and 29% (27 cases). Over amorphous materials of all sorts, they were 1% high and 2% for 50 bond lengths, and 1% high and 13% for 53 coordination numbers. Between like materials the Tauc gap did no better than predicting no change. There were too few cases to judge dielectric constant κ. No formation energy or thermal conductivity was compared.", "properties": {"density": {"bar": "met", "least_change_taken_as_resolved": "10%"}, "Young's modulus": {"bar": "missed, with an error in a change of 20%, against a bar of 13% and 44% for predicting no change", "least_change_taken_as_resolved": "22%"}, "refractive index": {"bar": "missed, with an error in a change of 11%, against a bar of 3.5% and 22% for predicting no change", "least_change_taken_as_resolved": "13%"}, "mean bond length": {"bar": "missed, with an error in a change of 2.7% among films, against a bar of 2% and 22% for predicting no change", "least_change_taken_as_resolved": "4%"}, "mean coordination number": {"bar": "missed, with an error in a change of 13% (15% among films), against a bar of 10% and 69% for predicting no change", "least_change_taken_as_resolved": "17%"}}, "failed": {"Tauc gap, between like materials": "an error in a change of 29%, against a bar of 9% and 24% for predicting no change"}}, "atoms_in_the_cell": {"Ag": 12, "Te": 85}, "density_g_per_cm3": 6.29, "youngs_modulus_gpa": 25.845, "mean_coordination": 3.196, "mean_bond_length_angstrom": 2.901, "formation_energy_ev_per_atom": 0.092, "bulk_modulus_gpa": 21.468, "shear_modulus_gpa": 9.945, "failures": [], "structure_from_the_learned_potential": {"cubic_cell_side_angstrom": 14.492, "positions_angstrom": {"Ag": [[2.004, 12.208, 11.391], [0.356, 5.642, 5.348], [4.976, 13.155, 14.469], [5.421, 1.559, 13.619], [13.335, 2.38, 14.192], [13.222, 1.601, 2.436], [11.925, 5.446, 8.872], [8.729, 9.506, 8.077], [5.983, 3.455, 9.682], [10.884, 6.935, 1.512], [4.832, 6.187, 7.188], [7.284, 9.772, 2.711]], "Te": [[10.025, 10.169, 2.55], [1.569, 0.525, 11.651], [2.508, 7.824, 7.173], [13.529, 7.993, 11.868], [3.945, 5.341, 9.943], [13.505, 3.485, 7.171], [0.024, 9.701, 6.62], [10.737, 1.877, 0.976], [7.234, 0.957, 10.007], [13.999, 9.235, 3.266], [8.325, 4.987, 10.591], [14.195, 5.626, 1.078], [4.668, 9.806, 1.792], [8.188, 11.257, 11.04], [10.97, 11.468, 10.976], [3.514, 10.233, 8.212], [5.842, 0.167, 6.929], [4.804, 12.701, 11.789], [9.713, 11.799, 4.868], [3.501, 8.913, 4.33], [7.741, 12.917, 0.548], [2.511, 9.377, 11.124], [9.089, 7.255, 13.863], [13.942, 12.576, 4.162], [9.054, 6.387, 5.179], [4.339, 1.289, 10.729], [9.361, 6.474, 7.95], [10.809, 3.191, 10.239], [12.422, 11.689, 7.141], [11.398, 7.954, 4.383], [11.897, 11.361, 0.452], [10.479, 13.785, 13.619], [14.248, 3.863, 11.417], [5.736, 11.268, 6.034], [1.423, 3.172, 0.483], [4.109, 12.875, 2.628], [6.276, 8.21, 8.716], [5.711, 2.622, 5.457], [0.634, 14.027, 2.1], [5.224, 4.407, 13.737], [11.323, 9.477, 9.024], [13.63, 0.46, 9.406], [10.944, 7.39, 11.026], [10.352, 14.108, 3.126], [14.168, 12.244, 9.461], [5.068, 10.001, 12.37], [8.245, 1.304, 4.508], [10.383, 13.849, 8.887], [7.993, 1.415, 12.661], [2.855, 0.726, 14.204], [0.161, 6.237, 9.947], [4.236, 1.251, 2.854], [8.578, 4.382, 13.326], [12.443, 0.37, 4.999], [7.93, 10.45, 13.72], [10.277, 4.343, 2.512], [11.103, 3.075, 5.777], [14.403, 12.134, 13.526], [0.31, 0.942, 6.796], [1.985, 11.802, 6.218], [3.564, 14.3, 8.35], [12.905, 7.063, 6.688], [1.524, 7.058, 2.979], [4.761, 7.259, 0.34], [7.168, 1.305, 1.804], [3.615, 4.811, 3.076], [12.953, 8.623, 0.721], [6.759, 12.408, 3.677], [1.958, 3.682, 8.722], [5.325, 6.729, 4.351], [6.991, 4.375, 7.183], [1.927, 8.136, 13.747], [2.684, 4.283, 5.938], [12.918, 0.184, 12.542], [2.656, 4.582, 12.674], [9.423, 1.898, 7.84], [1.608, 1.606, 3.92], [8.219, 12.353, 7.787], [1.754, 10.61, 0.536], [11.841, 4.402, 12.742], [7.352, 4.23, 2.067], [7.35, 8.935, 5.514], [6.27, 7.06, 11.213], [7.384, 7.155, 1.623], [13.216, 4.285, 3.317]]}}, "structure_relaxed_by_dft": {"cubic_cell_side_angstrom": 14.744, "positions_angstrom": {"Ag": [[1.9, 12.327, 11.834], [0.182, 5.609, 5.334], [5.259, 13.39, 14.621], [5.511, 1.536, 13.774], [13.656, 2.341, 14.416], [13.302, 1.545, 2.426], [12.104, 5.772, 9.069], [9.314, 10.003, 7.733], [6.009, 3.524, 9.939], [10.927, 7.122, 1.623], [4.948, 6.268, 7.407], [7.337, 9.848, 2.58]], "Te": [[10.094, 9.999, 2.526], [1.777, 0.371, 12.043], [2.735, 7.981, 7.4], [13.572, 8.135, 12.201], [4.014, 5.487, 10.07], [13.659, 3.666, 7.163], [0.009, 9.953, 6.778], [10.917, 1.816, 0.961], [7.367, 1.091, 10.111], [14.175, 9.328, 3.501], [8.574, 5.009, 10.866], [14.641, 5.728, 1.155], [4.638, 9.812, 1.935], [7.952, 12.28, 11.17], [10.953, 11.939, 11.04], [3.523, 10.542, 8.369], [5.782, 0.227, 7.137], [5.0, 12.783, 11.907], [9.907, 11.85, 4.886], [3.559, 9.04, 4.652], [7.952, 12.898, 0.503], [2.465, 9.635, 11.209], [9.151, 7.325, 14.192], [14.145, 12.737, 4.127], [9.186, 6.37, 5.434], [4.332, 1.324, 10.964], [9.437, 6.832, 8.191], [11.191, 3.548, 10.49], [12.768, 12.056, 7.396], [11.538, 7.964, 4.673], [11.945, 11.23, 0.562], [10.802, 14.182, 13.833], [14.549, 3.937, 11.539], [6.035, 11.542, 6.143], [1.527, 3.122, 0.465], [4.226, 12.811, 2.534], [6.871, 8.233, 8.817], [5.809, 2.634, 5.553], [0.439, 14.117, 1.907], [5.258, 4.418, 13.991], [11.66, 9.875, 9.192], [14.202, 0.594, 9.517], [10.939, 7.933, 11.261], [10.468, 14.195, 3.266], [14.704, 12.662, 9.48], [5.104, 10.048, 12.421], [8.405, 1.141, 4.641], [10.814, 14.002, 9.033], [8.055, 1.448, 12.803], [3.049, 0.626, 14.604], [0.067, 6.442, 10.278], [4.161, 1.019, 3.042], [8.753, 4.364, 13.542], [12.699, 0.328, 5.056], [8.075, 10.712, 13.464], [10.432, 4.425, 2.532], [11.238, 3.123, 5.907], [14.515, 12.297, 13.974], [0.344, 1.128, 6.781], [2.095, 11.869, 6.25], [3.499, 14.7, 8.566], [13.142, 7.194, 6.909], [1.543, 7.172, 3.13], [4.829, 7.192, 0.304], [7.278, 1.287, 2.029], [3.688, 5.016, 3.411], [13.222, 8.653, 0.894], [6.845, 12.482, 3.596], [1.875, 3.918, 8.968], [5.455, 6.904, 4.627], [7.014, 4.354, 7.364], [1.852, 8.323, 13.747], [2.605, 4.567, 6.18], [13.254, 0.124, 12.756], [2.653, 4.554, 12.988], [9.521, 2.206, 7.984], [1.464, 1.496, 3.695], [8.648, 12.818, 7.564], [1.911, 10.722, 0.379], [12.201, 4.462, 13.0], [7.439, 4.135, 2.2], [7.529, 9.145, 5.627], [6.355, 7.1, 11.338], [7.328, 7.198, 1.602], [13.39, 4.332, 3.197]]}}, "run_times": ["melt and quench on the learned potential PET-MAD-S 1.6 (with VASP's single points, to correct its pressure), 6 runs (97 to 104 atoms): 4,966 to 7,530 s each on 4 vCPUs (AMD EPYC).", "r²SCAN+rVV10 relaxation in VASP, 6 runs (97 to 104 atoms): 1,108 to 3,649 s each on 16 vCPUs (AMD EPYC, Intel Xeon).", "a step, with no result, 4 runs: 110 to 197 s each on 16 vCPUs (AMD EPYC, Intel Xeon).", "r²SCAN+rVV10 elastic constants in VASP, 5 runs (97 to 104 atoms): 973 to 2,729 s each on 16 vCPUs (AMD EPYC).", "HSE06 levels in VASP, 4 runs (97 to 104 atoms): 315 to 613 s each on 16 vCPUs (AMD EPYC, Intel Xeon).", "r²SCAN optical spectrum in VASP, 4 runs (97 to 104 atoms): 753 to 981 s each on 16 vCPUs (AMD EPYC, Intel Xeon).", "r²SCAN+rVV10 elastic constants in VASP, with no result: 442 s on 16 vCPUs (AMD EPYC)."]}